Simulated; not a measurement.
{"formula": "Re3Se4Br", "space_group": "P2_1/c", "property": "refractive index and optical absorption", "method": {"name": "r²SCAN by independent particles, moved to HSE06's gap, without excitons, local fields, phonons or spin–orbit coupling", "program": "dft", "known_error": "In our tests on 54 crystals with direct gaps over 1.2 eV, it missed the refractive index measured below the gap by 3% on average, while Abbe numbers were about a quarter too high, and absorption near the edge was often only half the measured."}, "notes": ["If p, d or f levels of Re form a band edge, spin–orbit coupling mixes them, which can brighten a weak or forbidden transition, though not one that parity forbids.", "The onsets share the error of HSE06's gap. We have no test on such crystals, and in our tests on other compounds of early transition metals HSE06 was usually wider than the measured gap, mostly an edge of absorption, by 0.4 to 1.0 eV.", "The remaining notes are on the crystal's structure and ground state.", "The gap in r²SCAN is typically 20 to 30% too narrow, by our tests.", "With spin–orbit coupling a gap in r²SCAN is usually too narrow, so it needn't be nearer the real one than the gap without."], "caution": "Some of these results are doubtful; see the notes after them.", "values": {"refractive_index_at_long_wavelengths": 2.94, "electronic_permittivity": 8.64, "refractive_index_at_589_nm": 3.35, "refractive_index_at_589_nm_by_polarisation": {"perpendicular to the ab plane": 3.24, "along b": 3.25, "along a": 3.55}, "birefringence_at_long_wavelengths": 0.175, "birefringence_at_589_nm": 0.311, "abbe_number": null, "onset_of_direct_absorption_at_1_per_μm_eV": 2.31, "onset_above_band_gap_eV": 0.14, "onset_of_direct_absorption_at_10_per_μm_eV": 2.38, "direct_absorption_at_589_nm_per_μm": 0, "efficiency_of_an_ideal_solar_cell_0.5_μm_thick_by_direct_absorption_percent": 15.3}, "structure": {"cell": {"a": 6.646, "b": 11.925, "c": 11.557, "beta": 113.13}, "sites": [["Re", "4e", 0.029, 0.1391, 0.4358], ["Re", "4e", 0.0271, 0.0696, 0.649], ["Re", "4e", 0.298, 0.5189, 0.0604], ["Se", "4e", 0.2364, 0.7175, 0.9798], ["Se", "4e", 0.2756, 0.0532, 0.3392], ["Se", "4e", 0.2873, 0.585, 0.2646], ["Se", "4e", 0.3437, 0.1793, 0.6423], ["Br", "4e", 0.0848, 0.1542, 0.8705]], "relaxed_in": "r²SCAN", "starting_structure": "a measured one from the Crystallography Open Database"}, "ground_state": {"method": "r²SCAN", "program": "dft", "energy_above_hull_meV_per_atom": 0, "magnetic_order": "none"}, "notes_on_the_results": {"notes": ["Every transition is moved up by 0.55 eV, which makes the least direct gap 2.26 eV, as in HSE06. The band gap in HSE06 is 2.17 eV, and without phonons nothing is absorbed between the two.", "The transition across r²SCAN's least direct gap, at Γ, is forbidden or nearly so: its Kane energy 2|p|²/m is under 0.01 eV. The first transition at that point whose mean Kane energy is 1 eV or more lies 0.93 eV higher.", "The polarisations' onsets lie close together: their spread, from where one reaches 1 per μm to where all do, is 0.03 eV.", "Up to 9 eV, the mean ε₂, smoothed by 0.1 eV, has peaks of 12 at 4.0 eV and 12 at 5.3 eV.", "The mean index rises by 0.3075 from 656 to 486 nm, for an Abbe number of 7.7, which doesn't count, since the crystal absorbs at or near those wavelengths.", "Sunlight (AM1.5G) offers 11.2 mA/cm² above the band gap of 2.17 eV, of which a film 500 nm thick on a mirror, with no reflection at its front, absorbs 9.0 by direct transitions. With only the radiative loss of a perfect absorber with that gap, a film's efficiency would be 15.3%.", "Spin–orbit coupling, which is left out, narrows the least direct gap by 0.20 eV, and may move the onsets by as much. The absorption at 589 nm could then be much stronger.", "The remaining notes are on the crystal's structure and ground state.", "Its volume ends 7% larger than in the measured structure from which it began, which is beyond the usual error.", "Learned potentials relaxed some other structures of this formula and put them higher, and DFT didn't calculate them, so one may still be lower.", "The ground state's band edges weren't searched for again with spin–orbit coupling, so its gap with that may be too wide."]}, "run_times": {"this_property": ["HSE06 single point with band energies (32 atoms, 12 k-points, bands at 11 k-points): 79 s on 32 vCPUs (AMD EPYC).", "r²SCAN single point with independent-particle optics (32 atoms, 24 k-points, 443 bands, k·p interpolation between the k-points): 2.1 min on 16 vCPUs (AMD EPYC).", "r²SCAN single point with independent-particle optics (32 atoms, 24 k-points, 1 k-point for the optics, 117 empty bands): 59 s on 16 vCPUs (AMD EPYC).", "Together these used 92 vCPU-minutes."]}}